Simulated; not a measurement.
{"subject": "Segregation of Cl in place of Al to the coincidence interface of NiAl(110) with bcc Ta(110)", "series": ["Guests in place of Al at the coincidence interface of NiAl(110) with bcc Ta(110), in which the guest changes", "Cl in place of Al at the interfaces of NiAl (CsCl type), in which the other material or the faces that meet changes"], "method": "Plane-wave PAW r²SCAN, at a cutoff of 480 eV, with no spin–orbit coupling, zero-point energy or entropy. The periodic cell has 132 sites and one guest for every 0.70 nm² of the interface, 8.6 Å from its images. Its size is fixed, and its second interface, whose atoms are held, is 16.5 Å away across the NiAl. The learned potential PET-MAD proposed forms at the interface from 29 starts. r²SCAN relaxed 4 of those forms, mostly the likeliest to be lowest. The perfect crystal, in a cell of 128 sites, was searched likewise. Throughout, the perfect crystal included, the guest replaces one Al atom. It may prefer another sort of site, which isn't compared here. The interface has more symmetry than the whole cell, so some of the forms that were relaxed may be near copies. Only the lowest of any that match is listed. A guest beside a vacancy wasn't tried, and a large one may lie lower there. Nor was it tried on the sites of the Ta or inside that, where it may lie lower. Relaxations ran to 0.015 eV/Å, looser than the program's default, on 6 k-points with a Gaussian smearing of 0.25 eV. Each energy is a single point on 34 k-points, at a smearing of 0.15 eV, with a search for lower electronic states, extrapolated to no smearing. In those the program solves a few k-points and interpolates to the rest, which isn't its default, and the search's trials take a coarser mesh. The other cells' meshes are about as dense. The other methods are such single points on r²SCAN's lowest structures, scaled to their own volume of NiAl: PBEsol (390 eV, lengths × 0.9993) and RPBE (390 eV, lengths × 1.0186). Neighbours are an element's atoms up to 1.25 times as far as its nearest. A segregation energy is a form's energy less that of the guest's lowest form in the perfect crystal, so a negative one means that the interface binds it. Whether the guest would dissolve or precipitate isn't tested.", "known_errors": "In our tests on 6 cases at interfaces, twice the area moved the lowest segregation energy by 0.04 eV on average (8% of the mean size, and at most 0.11 eV), and the change in the work of separation by 0.07 eV on average (8% of the mean size, and at most 0.18 eV). Harder searches on other potentials found a form over 0.05 eV lower, in the bulk or at the interface, in none of 20 random cases, and on the faces in 4 of 20. None of those tests had a compound wire or SiO2. ", "lab_check": "Too few measurements could be compared to pass or fail our segregation energies at interfaces. Against the only one, a loosely measured enthalpy at Al's interface with Al₂O₃, r²SCAN bound the guest too weakly, by 57% of the measured size.", "clean_interface": {"method": "r²SCAN", "surface_cells_of_wire_and_partner": [2, 3], "angle_between_their_shortest_lattice_vectors_deg": 0.0, "wire_strain_percent": 0, "partner_principal_strains_percent": [0.1, 0.1], "wire_thickness_A": 16.5, "partner_thickness_A": 9.3, "wire_atoms_in_a_full_layer": 12, "wire_atoms_added_at_the_interface": 12, "wires_outer_layers": [{"atoms": 12, "spacing_from_the_partners_first_layer_A": 2.31}], "pairs_across_the_interface": {"Al-Ta": {"shortest_A": 2.77, "within_3.49_A": {"pairs_per_nm2": 25.9, "mean_A": 2.9}}, "Ni-Ta": {"shortest_A": 2.67, "within_3.53_A": {"pairs_per_nm2": 25.9, "mean_A": 2.96}}}, "work_of_separation_J_m2": 3.84, "parted_face": "The faces keep the interface's own arrangement or number of atoms, so they aren't both perfect.", "work_of_adhesion_against_a_perfect_face_J_m2": 3.85, "work_of_parting_one_layer_within_the_wire_J_m2": 3.53, "found_by": "learned potentials' searches over translations and the number of the wire's formula units, with the lowest forms relaxed in r²SCAN. The orientation and termination were chosen, and the interface was kept sharp."}, "in_the_perfect_crystal": [{"form": "in place of Al", "r²SCAN": {"site_without_the_guest": {"neighbours": "8 Ni at a mean 2.48 Å and 6 Al at a mean 2.86 Å", "Voronoi_volume_A3": 11.7}, "guest_off_that_site_A": 0.49, "guest_to_neighbours_A": {"Ni": [2.34, 2.34, 2.34, 2.34, 2.87, 2.88, 2.88, 2.88], "Al": [2.5, 2.96, 2.96, 2.96, 2.96]}, "guest_Voronoi_volume_A3": 12.8, "largest_move_of_the_host_A": 0.13, "guest_Bader_charge_e": -0.73}}], "at_the_interface": [{"form": "in place of Al, 0.5 Å from the plane (the roomiest site)", "r²SCAN": {"site_without_the_guest": {"neighbours": "6 Ni at a mean 2.48 Å, 3 Ta at a mean 2.90 Å and 4 Al at a mean 2.85 Å", "Voronoi_volume_A3": 13.0}, "guest_off_that_site_A": 0.76, "guest_to_neighbours_A": {"Ta": [2.4, 2.46, 2.54], "Ni": [2.46, 2.58, 2.94, 2.98, 3.03], "Al": [2.86, 3.16, 3.33, 3.41]}, "guest_Voronoi_volume_A3": 14.9, "largest_move_of_the_host_A": 0.33, "guest_Bader_charge_e": -0.81, "segregation_energy_eV": -1.75}}, {"form": "in place of Al, 3.2 Å from the plane", "r²SCAN": {"site_without_the_guest": {"neighbours": "8 Ni at a mean 2.49 Å and 6 Al at a mean 2.85 Å", "Voronoi_volume_A3": 11.9}, "guest_off_that_site_A": 0.57, "guest_to_neighbours_A": {"Ni": [2.33, 2.33, 2.35, 2.35, 2.91], "Al": [2.46, 2.91, 2.94, 2.95, 2.98]}, "guest_Voronoi_volume_A3": 13.0, "largest_move_of_the_host_A": 0.17, "guest_Bader_charge_e": -0.76, "segregation_energy_eV": -0.23}}, {"form": "in place of Al, 3.2 Å from the plane (the tightest site)", "r²SCAN": {"site_without_the_guest": {"neighbours": "8 Ni at a mean 2.48 Å and 6 Al at a mean 2.87 Å", "Voronoi_volume_A3": 11.7}, "guest_off_that_site_A": 0.4, "guest_to_neighbours_A": {"Ni": [2.35, 2.37, 2.4, 2.41, 2.81, 2.81, 2.84, 2.86], "Al": [2.57, 2.91, 2.94, 2.96, 2.97]}, "guest_Voronoi_volume_A3": 12.9, "largest_move_of_the_host_A": 0.13, "guest_Bader_charge_e": -0.71, "segregation_energy_eV": -0.1}}], "lowest_form": {"segregation_energy_eV": {"r²SCAN": -1.75, "PBEsol": -1.64, "RPBE": -1.57}, "agreement": "The methods agree on the sign. In r²SCAN, PBEsol and RPBE the interface binds the guest. They span 0.18 eV, or 10% of the largest."}, "cohesion": {"method": "The cell is parted between its two materials by 13 Å of vacuum, with a dipole correction, and relaxed. The change in the work of separation is the guest's energy on the faces less that in its lowest form at the interface (Rice and Wang's measure), so a positive one strengthens it and a negative one embrittles it. This is ideal brittle parting, with no plasticity, and it matters only as far as the guest gathers there. r²SCAN relaxed 3 forms on the faces, all but one from the potential. The two materials stay joined at the cell's second interface.", "lab_check": "This sort missed its lab check, of the sign of a guest's effect on adhesion. With the guest in the lowest form that counted on either face, r²SCAN (in some cases r²SCAN+rVV10) had the right sign in 12 of 13 cases where it lowers a measured adhesion, and in 6 of 11 where it raises one (3 of 11 before we found values on oxides' faces unsound, and stopped counting them). With the guest kept on the wire's face those were 9 of 13 and 9 of 11. Most of the measurements are loose, and a bare face can be far more reactive than a real one.", "doubts": ["Some of these results are doubtful; see the notes after them."], "with_the_guest_on_the_face_of_the_wire": {"form": "1.6 Å beyond the outermost plane of the face of NiAl, with one Al site left empty 2.9 Å away", "r²SCAN": {"site_without_the_guest": {"neighbours": "6 Ni at a mean 2.51 Å and 4 Al at a mean 2.88 Å"}, "guest_off_that_site_A": 2.88, "guest_to_neighbours_A": {"Ni": [2.36, 2.36], "Al": [2.36]}, "largest_move_of_the_host_A": 0.11, "guest_Bader_charge_e": -0.72, "change_in_work_function_eV": -0.03, "segregation_energy_eV": -4.08}, "change_in_work_of_separation_eV_per_guest": {"r²SCAN": -2.33, "PBEsol": -1.84, "RPBE": -2.26}, "at_this_coverage": {"r²SCAN": {"J_m2": -0.54, "percent_of_the_clean_work": -14.0}}, "agreement": "The methods agree on the sign. In r²SCAN, PBEsol and RPBE it lowers the work of this parting, which isn't the easiest. They span 0.49 eV, or 21% of the largest."}, "with_the_guest_on_the_face_of_the_other_material": {"form": "1.9 Å beyond the outermost plane of the face of Ta, with one Al site left empty on the other face", "r²SCAN": {"site_without_the_guest": {"neighbours": "6 Ni at a mean 2.51 Å and 4 Al at a mean 2.88 Å"}, "guest_to_neighbours_A": {"Ta": [2.53, 2.54, 2.7]}, "largest_move_of_the_host_A": 0.12, "guest_Bader_charge_e": -0.73, "change_in_work_function_eV": -0.21, "segregation_energy_eV": -5.14}, "change_in_work_of_separation_eV_per_guest": {"r²SCAN": -3.38, "PBEsol": -2.82, "RPBE": -3.23}, "at_this_coverage": {"r²SCAN": {"J_m2": -0.78, "percent_of_the_clean_work": -20.3}}, "agreement": "The methods agree on the sign. In r²SCAN, PBEsol and RPBE it lowers the work of separation of the interface. They span 0.56 eV, or 17% of the largest."}, "notes_on_the_results": {"doubts": ["The clean NiAl parts more easily within itself, so this isn't where the joint would break, and its own atoms may also gain by staying on the other face."]}}, "structure": {"about": "The lowest form at the interface, relaxed in r²SCAN, in Å, from the guest outwards. The interface is normal to z.", "cell": [[8.591, 0.0, 0.0], [2.864, 8.099, 0.0], [1.908, 0.719, 25.813]], "atoms": "Cl 0.00 0.00 0.00; Ta -1.46 0.83 1.71; Ni 1.19 -2.02 -0.74; Ta 1.58 0.84 1.70; Ta -0.27 -1.97 1.57; Ni 1.32 2.11 -0.68; Al 2.76 -0.03 -0.73; Ni -1.95 2.11 -0.64; Ni -1.86 -2.20 -0.74; Ni 1.20 -0.01 -2.79; Al -3.07 -0.07 -0.77; Ni -1.75 -0.01 -2.81; Al -0.31 1.97 -2.67; Al -0.31 -2.01 -2.74; Ta 2.61 -1.90 1.57; Ta -3.12 -1.89 1.55; Al -0.31 -3.97 -0.76; Al -0.38 3.96 -0.74; Ta 0.95 3.59 1.63; Ta 0.68 -0.56 3.96; Al 2.58 2.01 -2.76; Al 2.58 -2.03 -2.76; Ta -1.93 3.59 1.63; Ta -0.21 2.16 3.94; Ni 3.99 2.07 -0.69; Ta -2.19 -0.56 3.98; Al -3.16 2.01 -2.75; Al -3.16 -2.05 -2.77; Ta 4.37 0.79 1.61; Al 2.49 -3.98 -0.74; Al -0.28 0.01 -4.77; Ni 4.03 0.00 -2.80; Ni 1.13 -4.08 -2.79; Ni -4.57 -2.09 -0.70; Ni -1.74 -4.09 -2.76; Ta 2.67 2.16 3.96; Ta -1.17 -3.24 3.96; Ni 1.13 2.04 -4.76; Ni 1.15 -2.03 -4.78; Ta 3.54 -0.55 3.96; Ta 1.69 -3.23 3.96; Al 2.58 0.01 -4.80; Ta 3.80 3.55 1.63; Ta -3.08 2.16 3.95; Ni -1.71 2.04 -4.77; Ni -1.72 -2.01 -4.79; Al -3.14 0.01 -4.80; Al -0.30 -4.04 -4.78; Ta -1.21 0.80 6.29; Ta -4.04 -3.23 3.96; Ta -0.28 -1.92 6.24; Ta 1.65 0.79 6.29; Ni 4.01 2.03 -4.78; Ni -4.61 -4.08 -2.77; Ni 1.15 0.03 -6.81; Ni -4.58 -2.02 -4.79; Al -3.15 -4.05 -4.78; Ni -1.70 0.03 -6.81; Ta 2.58 -1.92 6.25; Al -0.28 -2.00 -6.80; Al -0.28 2.05 -6.80; Ta 0.75 3.51 6.25; Ta -3.15 -1.92 6.25; Ta -2.11 3.51 6.25; Al 2.58 -2.00 -6.81; Al 2.58 2.05 -6.80; Al -3.14 -2.00 -6.81; Al -3.14 2.05 -6.80; Ta 4.51 0.79 6.29; Ni 1.15 -4.03 -6.80; Ta 3.62 3.50 6.25; Ni -1.71 -4.02 -6.80; Ni -4.58 0.03 -6.82; Ta 0.37 -0.63 8.58; Al -6.01 -4.04 -4.79; Al -0.27 0.03 -8.83; Ta 0.07 2.20 8.58; Ta -2.49 -0.63 8.58; Ni 1.16 -1.99 -8.83; Ni 1.16 2.05 -8.82; Ni -4.57 -4.03 -6.80; Ta 3.23 -0.63 8.58; Al 2.59 0.03 -8.83; Ni -1.70 -1.99 -8.83; Ni -1.70 2.05 -8.82; Ta -2.80 2.20 8.58; Ta -1.21 -3.27 8.65; Ta 2.93 2.20 8.58; Al -3.14 0.03 -8.83; Ta 1.65 -3.27 8.65; Al -0.27 -4.02 -8.83; Ni 4.02 2.05 -8.82; Ta -4.07 -3.27 8.65; Ni -4.57 -1.99 -8.83; Al -3.14 -4.02 -8.83; Ni 0.22 0.79 10.88; Ni 1.16 0.04 -10.86; Ni -1.70 0.05 -10.86; Al -0.26 -1.98 -10.85; Al -0.27 2.07 -10.85; Al -1.17 -1.27 10.93; Al 1.69 -1.27 10.93; Ni -2.64 0.79 10.88; Al 2.60 -1.98 -10.85; Ni 3.09 0.79 10.88; Al 2.59 2.07 -10.85; Al -1.25 2.85 10.93; Ni 0.22 -3.26 10.90; Al -6.00 -4.02 -8.83; Al 1.61 2.85 10.93; Al -3.13 -1.98 -10.85; Al -3.13 2.07 -10.85; Ni 1.16 -4.01 -10.85; Ni -2.64 -3.26 10.90; Ni -1.70 -4.01 -10.85; Al -4.04 -1.27 10.93; Ni -4.56 0.05 -10.86; Ni 3.08 -3.26 10.90; Al 4.48 2.85 10.93; Ni -4.56 -4.01 -10.85; Al -0.26 0.06 -12.89; Ni 1.18 -1.94 -12.87; Ni 1.16 2.06 -12.87; Ni -1.68 -1.94 -12.87; Ni -1.70 2.06 -12.87; Al 2.60 0.06 -12.89; Al -3.12 0.06 -12.89; Al -0.26 -3.99 -12.87; Ni 4.02 2.06 -12.87; Ni -4.55 -1.94 -12.87; Al -3.13 -3.99 -12.87; Al -5.99 -3.99 -12.87"}, "run_times": ["relaxations with the learned potential PET-MAD, which propose the guest's sites, 3 runs (128 to 132 atoms): 70 to 123 s each on 16 vCPUs (AMD EPYC, Intel Xeon).", "r²SCAN relaxation, 14 runs (128 to 132 atoms): 86 to 1,664 s each on 8 vCPUs (AMD EPYC, AMD EPYC 9755, Intel Xeon).", "r²SCAN single point, with a search for lower electronic states, in the DFT code, 2 runs (128 to 132 atoms): 30 to 75 s each on one H200.", "r²SCAN single point, with a search for lower electronic states, in the DFT code, 7 runs (128 to 132 atoms): 483 to 2,066 s each on 16 vCPUs (AMD EPYC 9755, Intel Xeon).", "PBEsol stresses of the perfect crystal, for its lattice, in the DFT code (2 atoms): 5 s on 16 vCPUs (AMD EPYC).", "PBEsol single point, with a search for lower electronic states, in the DFT code, 2 runs (128 to 132 atoms): 158 to 292 s each on 16 vCPUs (AMD EPYC 9R45, Intel Xeon).", "PBEsol single point, with a search for lower electronic states, in the DFT code, 3 runs (128 to 132 atoms): 18 to 29 s each on one H200.", "RPBE stresses of the perfect crystal, for its lattice, in the DFT code (2 atoms): 7 s on 16 vCPUs (AMD EPYC).", "RPBE single point, with a search for lower electronic states, in the DFT code, 2 runs (128 to 132 atoms): 85 to 379 s each on 16 vCPUs (Intel Xeon).", "RPBE single point, with a search for lower electronic states, in the DFT code, 3 runs (128 to 132 atoms): 18 to 31 s each on one H200.", "r²SCAN single point, with a search for lower electronic states, in the DFT code (132 atoms): 74 s on one H100.", "PBEsol single point, with a search for lower electronic states, in the DFT code, 2 runs (132 atoms): 31 s each on one H100.", "RPBE single point, with a search for lower electronic states, in the DFT code, 2 runs (132 atoms): 34 to 38 s each on one H100."]}